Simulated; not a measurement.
{"conductor": "TiSi2 (C54)", "space_group": "Fddd (70)", "shape": "a free-standing wire along [100]", "atoms_in_the_bare_cut's_repeat": "Ti13Si26", "nominal_diameter_nm_at_r²SCAN's_lattice": 1.21, "series": ["The wires of TiSi2 (C54) along [100]", "Conductors' bare wires of about 1.25 nm in diameter"], "about": "The ballistic conductance counts the channels that are open along the current, with the atoms at rest. It's the most that this perfect periodic structure could pass, with ideal contacts, and isn't a resistivity: a real line conducts far less once it's longer than a mean free path, and roughness can scatter its surface's states most.", "method": "Plane-wave PAW DFT in VASP, in r²SCAN, PBEsol and RPBE, at 450 eV, with the datasets Si and Ti_pv, about 11 Å of vacuum and no dipole correction. The structure is r²SCAN's, and in PBEsol and RPBE it's scaled evenly to that method's own bulk volume, without being relaxed again. The self-consistent run, which gives the work function, has a Gaussian smearing of 0.06 eV, and k-points that span 60 Å or more. In its fixed potential we took the bands and their slopes at 42 k-points in r²SCAN, on a mesh that is 3 times as fine near the Fermi level. Our own script then continued each level linearly across its cell of that mesh, found the chemical potential at 300 K, and averaged the number of open channels over the electrons' energies. The bulk's values are calculated likewise, along the same direction. The nominal diameter and cross-section are those of a cylinder that holds the conductor's atoms at the bulk's mean volume for an atom. The excess energy is at 0 K, over as much of the bulk crystal as its atoms make. 1 fΩ m² is 10⁻¹⁵ Ω m², and one quantum is 77.5 µS.", "structure_found_by": "Of the round cuts of about this diameter through the crystal, we took the one that breaks the fewest bonds for its girth and keeps near the formula, by a count of bonds and not by DFT. It keeps r²SCAN's bulk lattice along its axis, in the shortest repeat. PBEsol relaxed all its atoms, both as cut and from a shaken start with no symmetry. The shaken one ended no lower, to within 11 meV, so r²SCAN then relaxed the other. Longer repeats and other packings weren't searched, so it needn't be the lowest form, and a real wire might reconstruct or break up. r²SCAN's relaxation has 0.1 eV of smearing, and k-points that span 40 Å or more. With those it also tried a start with parallel moments and one with mixed signs. No moment of 0.1 μB stayed that lowers the cell by 3 meV, so the final runs start with no spin.", "tests": "Our sums gave free electrons' exact conductance within 1% in one, two and three dimensions, but they can miscount at a node or a small gap, usually upwards, unless the mesh there is very fine. Several metals' bulk conductances are within about 1% of those that a second code, our DFT code, gave by another method, and CoSi's and CuAl2's within 3%. A finer mesh moved most tested bulks' by at most about 1%. In six wires, of Cu, Ru, Mo, NiAl, CoSi and NbAs, a cutoff of 600 eV, 5 Å more vacuum or denser k-points in the self-consistent run moved r²SCAN's conductance by at most 1.3%, its excess energy by 0.2% and its work function by 0.09 eV (2%). Two other settings matter more. ", "lab_check": "The conductance hasn't been checked against measurements. The work functions missed our check, on 24 clean faces of ten elements, in films of 1.5 nm or more, against Derry, Kern and Worth's recommended values (as arXiv:1902.07811 quotes them). On average r²SCAN's were 0.28 eV (5.9%) off, PBEsol's 0.20 eV (4.2%) and RPBE's 0.41 eV (8.7%), mostly too low, where our mark was 5%. Their changes between faces were 38 to 43% off, against a mark of 35%, though about 89% had the right sign.", "doubts": ["Some of these results are doubtful; see the notes after them."], "results": {"r²SCAN": {"ballistic_conductance_along": {"[100]": {"in_quanta_of_2e2_over_h": 5.07, "per_area_of_the_cross_section_per_fOhm_m2": 0.344, "the_bulk's_per_fOhm_m2": 0.669, "over_the_bulk's": 0.514, "quanta_with_the_chemical_potential_shifted_by_eV": {"-0.2": 5.98, "-0.1": 6.04, "+0.1": 4.73, "+0.2": 4.92}, "conductivity_over_the_bulk's_if_all_states_had_one_lifetime": 0.193}}, "density_of_states_at_the_chemical_potential_per_eV_and_atom_of_the_conductor": 0.457, "the_bulk's_density_of_states": 0.356, "work_function_eV": 4.18, "excess_energy_eV_per_atom": 0.543, "excess_energy_per_nominal_surface_J_m2": 1.88}, "PBEsol": {"lengths_scaled_by": 0.9958, "ballistic_conductance_along": {"[100]": {"in_quanta_of_2e2_over_h": 5.09, "per_area_of_the_cross_section_per_fOhm_m2": 0.349, "the_bulk's_per_fOhm_m2": 0.672, "over_the_bulk's": 0.519, "quanta_with_the_chemical_potential_shifted_by_eV": {"-0.2": 5.87, "-0.1": 6.02, "+0.1": 4.57, "+0.2": 5.0}, "conductivity_over_the_bulk's_if_all_states_had_one_lifetime": 0.173}}, "density_of_states_at_the_chemical_potential_per_eV_and_atom_of_the_conductor": 0.564, "the_bulk's_density_of_states": 0.38, "work_function_eV": 4.2, "excess_energy_eV_per_atom": 0.604, "excess_energy_per_nominal_surface_J_m2": 2.1}, "RPBE": {"lengths_scaled_by": 1.0101, "ballistic_conductance_along": {"[100]": {"in_quanta_of_2e2_over_h": 5.32, "per_area_of_the_cross_section_per_fOhm_m2": 0.354, "the_bulk's_per_fOhm_m2": 0.661, "over_the_bulk's": 0.536, "quanta_with_the_chemical_potential_shifted_by_eV": {"-0.2": 6.08, "-0.1": 6.25, "+0.1": 4.69, "+0.2": 4.96}, "conductivity_over_the_bulk's_if_all_states_had_one_lifetime": 0.192}}, "density_of_states_at_the_chemical_potential_per_eV_and_atom_of_the_conductor": 0.554, "the_bulk's_density_of_states": 0.397, "work_function_eV": 4.05, "excess_energy_eV_per_atom": 0.482, "excess_energy_per_nominal_surface_J_m2": 1.63}}, "agreement_on_the_conductance_per_area": {"[100]": {"range_across_methods_as_percent_of_their_mean": 3, "it_is": "below the bulk's in every method"}}, "inside_the_wire": {"about": "In r²SCAN. The shares of the conductance along [100] weigh each state by its projections on the atoms' spheres, which favour d orbitals.", "a_bond_joins_atoms_of_the_ideal_cut_within_A": 3.06, "percent_of_the_bulk's_bonds_lost": 19, "mean_change_in_a_bond's_length_percent": 0.5, "widest_distance_across_between_nuclei_A": 11.2, "percent_of_atoms_that_lost_a_bond": 67, "percent_of_the_conductance_on_those": 76}, "structure_in_r²SCAN": {"repeat_A": [[4.7813, 0.0, 0.0]], "currents'_directions": {"[100]": [1.0, 0.0, 0.0]}, "atoms_A": [["Si", 3.599, 5.766, 9.928], ["Ti", 1.224, 7.111, 9.944], ["Si", 1.202, 4.276, 9.907], ["Si", 0.067, 6.304, 12.044], ["Si", 2.347, 6.408, 7.763], ["Ti", 2.413, 4.963, 11.988], ["Ti", 0.008, 5.053, 7.838], ["Si", 3.597, 8.461, 9.949], ["Ti", 3.587, 3.082, 9.911], ["Si", -0.017, 3.718, 12.039], ["Si", 2.428, 3.768, 7.785], ["Si", 2.45, 7.651, 12.038], ["Si", -0.061, 7.716, 7.945], ["Ti", 0.061, 8.994, 12.142], ["Ti", 2.387, 9.165, 7.756], ["Si", 2.405, 2.142, 12.015], ["Si", 0.001, 2.166, 7.806], ["Si", 1.22, 1.636, 9.904], ["Si", 1.204, 9.769, 9.916], ["Si", 1.179, 5.51, 5.58], ["Si", 1.211, 5.537, 14.189], ["Ti", 3.741, 7.056, 5.722], ["Ti", 3.685, 7.071, 14.149], ["Si", 3.615, 4.384, 5.672], ["Si", 3.599, 4.395, 14.178], ["Si", 1.445, 7.931, 5.503], ["Si", 1.355, 8.121, 14.258], ["Ti", 1.292, 2.953, 5.717], ["Ti", 1.138, 2.91, 14.092], ["Si", 1.206, 11.415, 11.588], ["Si", -0.038, 10.891, 8.194], ["Ti", -0.026, 1.099, 12.063], ["Ti", 2.432, 1.115, 7.728], ["Ti", 3.619, 11.034, 10.521], ["Si", 3.659, 0.46, 9.849], ["Si", 3.751, 1.917, 5.601], ["Si", 3.481, 1.947, 14.243], ["Si", 4.72, 9.475, 6.335], ["Si", 2.511, 9.904, 12.924]]}, "notes_on_the_results": {"doubts": ["An atom moved by 1.7 Å from the ideal cut, so this has partly rebuilt itself, and may no longer have the named faces or the crystal's packing."]}, "run_times": ["r²SCAN relaxation of a bulk crystal, in VASP, 2 runs (6 atoms): 101 to 345 s each on 16 vCPUs (AMD EPYC).", "r²SCAN bands of a bulk crystal, in VASP (6 atoms): 865 s on 32 vCPUs (AMD EPYC).", "PBEsol relaxation of a bulk crystal, in VASP, 2 runs (6 atoms): 52 to 232 s each on 16 vCPUs (AMD EPYC).", "PBEsol bands of a bulk crystal, in VASP (6 atoms): 338 s on 32 vCPUs (Intel Xeon).", "RPBE relaxation of a bulk crystal, in VASP, 2 runs (6 atoms): 48 to 154 s each on 16 vCPUs (AMD EPYC).", "RPBE bands of a bulk crystal, in VASP (6 atoms): 447 s on 32 vCPUs (AMD EPYC).", "PBEsol relaxation of a wire, in VASP, which ended unfinished, 4 runs (39 atoms): 2,045 to 2,871 s each on 32 vCPUs (AMD EPYC, Intel Xeon).", "PBEsol relaxation of a wire, in VASP, 2 runs (39 atoms): 1,126 to 1,698 s each on 32 vCPUs (AMD EPYC, Intel Xeon).", "r²SCAN relaxation of a wire, in VASP (39 atoms): 1,430 s on 32 vCPUs (AMD EPYC).", "r²SCAN single point of a wire, in VASP, 2 runs (39 atoms): 849 to 1,282 s each on 32 vCPUs (AMD EPYC).", "r²SCAN bands of a wire, in VASP (39 atoms): 2,413 s on 32 vCPUs (AMD EPYC).", "r²SCAN single point of a bulk crystal, in VASP (6 atoms): 610 s on 16 vCPUs (AMD EPYC).", "PBEsol bands of a wire, in VASP (39 atoms): 1,879 s on 32 vCPUs (AMD EPYC).", "PBEsol single point of a bulk crystal, in VASP (6 atoms): 148 s on 16 vCPUs (AMD EPYC).", "RPBE bands of a wire, in VASP (39 atoms): 2,405 s on 32 vCPUs (Intel Xeon).", "RPBE single point of a bulk crystal, in VASP (6 atoms): 197 s on 16 vCPUs (AMD EPYC)."]}